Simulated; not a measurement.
{"material": "amorphous SiO₂/largely crystalline HfO₂ with an oxide layer of 75% Ga and 25% Pr", "family": "dipole layers between amorphous silica and largely crystalline hafnia", "design": {"dopant": "Ga", "codopant": "Pr", "share": 25}, "added_cations_1e14_per_cm2": {"Ga": 5.44, "Pr": 1.81}, "method": "Learned potentials made this structure. NEP89 quenched the two films, and PET-MAD relaxed them, and then, with every mass set to 25 u, melted the middle of the stack at 5000 K, held it at 3200 K for 4.5 ps, cooled it to 1400 K in 9 ps and then to 100 K, and relaxed it. r²SCAN in our DFT code at 500 eV (PAW, Γ point, dipole correction) then relaxed it for up to 12 steps, towards 0.12 eV/Å. Atoms tagged 0 stayed where the potentials put them, and those tagged 2 moved as one body. The undoped stacks' and crystalline oxides' values were calculated beforehand in our DFT code, with the same PAW files. A threshold shift is the vacuum step of a blank, which is the same stack with a layer of HfO₂, less this stack's. The learned potential is poor for open 4f shells, so it melted La in place of Pr, and only the DFT relaxation tells the two apart. There Pr is trivalent, with its 4f electrons held in the core, so their levels are left out of the gap.", "check_against_measurements": "This method missed its check: for six elements, differences between mean shifts were 0.32 V off, where 0.25 was allowed and predicting no change gives 0.44. That supports a large change's direction, and not its size. The other quantities are unchecked. No measured shift was compared for Ga. No measured shift was compared for Pr.", "limits": "There is no silicon channel, gate metal or fixed charge, and the layer was put at the interface by hand. The potentials have no explicit long-range electrostatics. PET-MAD's energies favour large dipoles more than r²SCAN's do, so it probably exaggerates differences between layers. The slab's free faces can set its gap. The melt's height is fixed by an assumed volume for each oxide, which the added thickness mostly repeats.", "note": "This is one small glass. Its step scatters from glass to glass by 0.6 to 1.2 V, depending on the layer, so only the mean of many is a prediction. A state's shares are as our DFT code divides it among the atoms, and another division would give other shares.", "caution": "Some of these results are doubtful; see the notes after them.", "zero_of_the_shifts": "The blank only adds HfO₂ to HfO₂, which should shift nothing, yet its vacuum step lies 0.26 ± 0.05 V from that of the stack with no layer, for an unknown cause. So the zero of these shifts is unsure by about that much, and those from the blank were mostly more negative than the measured ones. This layer's mean shift is negative from the blank and positive from the stack with no layer, so the calculation doesn't show which way it moves a threshold.", "threshold_shift_of_all_cells_V": {"mean": -0.034, "standard_error": 0.068, "cells": 127, "mean_from_the_stack_with_no_layer": 0.227}, "r2SCAN": {"vacuum_step_hafnia_less_silica_eV": -2.39, "slab_gap_eV": 3.717, "highest_filled_state_shares": {"O": 0.96, "Si": 0.03, "Hf": 0.0, "Ga": 0.0, "Pr": 0.02}, "lowest_empty_state_shares": {"O": 0.51, "Si": 0.01, "Hf": 0.32, "Ga": 0.15, "Pr": 0.0}, "threshold_shift_V": 0.71, "largest_force_left_eV_per_angstrom": 0.073, "dopants": {"Ga": {"effective_coordination_number": 4.08, "oxygen_bond_angstrom": 1.857, "share_of_its_oxygens_on_Si": 0.36, "share_of_its_oxygens_on_Hf": 0.73}, "Pr": {"effective_coordination_number": 4.24, "oxygen_bond_angstrom": 2.358, "share_of_its_oxygens_on_Si": 0.89, "share_of_its_oxygens_on_Hf": 0.22}}, "Si_O_Si_bridges": 40, "oxygens_on_one_Si": 16, "O_O_bonds": 0}, "structure_from_the_learned_potentials": {"cell_angstrom": [10.5, 10.5, 29.0], "elements": "O O Si O O Si O Si Si O O O Si O O O O O O O O O O Si O O O O O Si Si O Si Si O O O O Si O O O O Si Si O Si Si Si O O Si Si O Si O O O Si O O O Si O Si O O Si O O O Si O O Hf O O O Hf O Hf O O O O O O Hf O O Hf O O O O O Hf O Hf O Hf O Hf O Hf Hf O Hf Hf Hf O Hf O O Hf O O Hf O Hf O Hf O O O O O O O O Hf Hf O Hf O O O O Hf O Hf O O O Ga O Pr O Pr Ga Ga Ga O O Ga O O O O O O O O Ga", "tags": "10111001000001111011110001100110010111100010001010000010110100100001101012122121121112211211112112221122221222212121212211221221111211122221121211111111111111111111", "positions_angstrom": [[6.906, 7.905, 11.506], [4.267, 9.809, 8.839], [2.991, 9.021, 12.143], [10.143, 5.449, 13.903], [8.793, 3.054, 14.061], [1.011, 0.326, 6.792], [6.202, 9.382, 6.918], [7.663, 2.407, 13.145], [4.406, 6.244, 7.26], [1.91, 1.123, 5.69], [3.037, 5.492, 7.651], [6.726, 3.792, 5.231], [10.164, 8.204, 6.679], [0.992, 6.227, 10.1], [10.007, 1.377, 11.323], [2.455, 7.565, 12.467], [10.179, 3.917, 10.593], [7.624, 4.59, 7.649], [2.426, 9.504, 10.678], [8.065, 0.777, 13.029], [3.681, 1.608, 14.248], [3.198, 1.39, 10.06], [8.337, 10.475, 7.909], [10.288, 6.881, 9.22], [7.386, 8.302, 8.957], [2.024, 3.907, 9.41], [8.583, 9.773, 10.802], [5.408, 3.419, 7.512], [9.9, 5.67, 8.214], [9.243, 0.123, 11.997], [5.903, 8.228, 12.725], [10.489, 1.35, 7.497], [3.357, 1.663, 6.217], [1.127, 4.666, 10.553], [8.288, 2.269, 6.577], [2.058, 4.462, 11.835], [4.272, 4.458, 13.595], [6.346, 5.356, 15.086], [8.012, 8.296, 10.432], [9.252, 4.658, 5.727], [2.946, 2.609, 7.498], [0.332, 9.541, 6.066], [4.656, 9.141, 12.234], [2.288, 4.052, 7.826], [7.985, 3.82, 6.259], [8.599, 2.178, 9.213], [9.192, 2.647, 10.655], [4.647, 9.438, 7.298], [2.879, 10.447, 9.41], [0.233, 6.815, 6.044], [1.908, 10.267, 8.016], [6.268, 4.406, 8.502], [8.918, 1.454, 7.815], [4.84, 5.424, 5.894], [3.112, 0.192, 14.685], [10.433, 8.205, 8.293], [9.904, 9.669, 13.11], [5.963, 3.838, 9.969], [7.622, 9.087, 7.572], [9.19, 7.199, 10.37], [4.16, 0.255, 6.445], [5.475, 5.844, 8.469], [9.811, 4.132, 14.716], [4.175, 7.852, 7.051], [10.364, 5.351, 6.682], [8.543, 8.26, 6.519], [1.026, 4.237, 6.825], [4.978, 5.758, 14.308], [5.299, 6.801, 13.138], [4.233, 2.712, 5.301], [7.92, 2.923, 11.622], [5.255, 3.833, 5.916], [8.234, 7.593, 19.954], [6.687, 0.691, 23.709], [6.929, 2.465, 19.623], [6.69, 4.191, 23.719], [1.436, 0.689, 23.71], [8.189, 2.425, 17.904], [2.732, 9.432, 23.34], [2.717, 3.923, 19.439], [6.836, 5.976, 19.67], [9.457, 2.439, 21.95], [5.52, 0.62, 20.233], [0.76, 3.332, 14.932], [0.442, 2.597, 17.78], [9.129, 7.691, 23.762], [6.735, 5.938, 21.757], [4.314, 4.214, 18.184], [5.535, 4.257, 20.123], [6.732, 9.441, 21.752], [1.557, 5.764, 19.524], [0.322, 0.729, 20.138], [1.848, 0.414, 15.79], [5.621, 7.66, 20.091], [6.736, 2.448, 21.755], [8.038, 4.262, 19.62], [9.403, 4.167, 18.084], [1.484, 5.935, 21.757], [2.734, 2.435, 23.343], [6.688, 7.692, 23.711], [6.737, 9.349, 19.644], [7.936, 0.61, 19.571], [7.984, 9.438, 23.336], [4.204, 9.434, 21.95], [0.07, 0.689, 22.236], [7.984, 2.437, 23.34], [5.451, 9.973, 18.043], [7.984, 5.938, 23.342], [2.733, 5.933, 23.345], [0.069, 7.688, 22.236], [3.877, 7.685, 23.767], [8.53, 9.684, 14.597], [3.882, 4.184, 23.769], [0.062, 9.566, 18.035], [5.318, 7.686, 22.24], [2.864, 8.784, 18.464], [4.206, 5.936, 21.957], [8.662, 0.472, 17.61], [1.436, 7.685, 23.712], [0.073, 4.188, 22.24], [5.313, 2.38, 18.378], [1.486, 9.576, 19.571], [9.129, 0.686, 23.761], [9.456, 9.439, 21.944], [5.706, 5.596, 17.985], [3.877, 0.68, 23.763], [1.486, 2.445, 21.756], [1.8, 8.008, 15.909], [0.243, 4.147, 20.02], [9.858, 0.605, 15.897], [3.479, 7.654, 16.879], [5.323, 4.188, 22.244], [0.114, 5.924, 18.166], [1.366, 2.402, 19.622], [3.015, 6.068, 18.134], [4.209, 2.438, 21.956], [1.482, 9.436, 21.753], [9.132, 4.186, 23.763], [5.318, 0.686, 22.237], [0.559, 7.705, 19.958], [9.429, 7.693, 18.378], [1.44, 4.188, 23.718], [5.648, 7.823, 16.544], [9.457, 5.938, 21.953], [4.717, 3.009, 14.722], [6.816, 8.843, 13.956], [1.854, 5.922, 13.771], [2.494, 10.01, 13.364], [4.086, 3.154, 11.067], [5.831, 9.621, 16.247], [0.717, 1.912, 16.012], [4.436, 0.792, 18.747], [3.815, 6.342, 15.292], [6.169, 2.539, 13.655], [0.631, 9.374, 16.16], [9.197, 4.392, 16.186], [2.684, 0.894, 19.132], [4.123, 9.72, 15.546], [9.49, 8.477, 15.837], [7.94, 9.096, 17.992], [4.151, 3.569, 16.358], [8.099, 6.224, 17.756], [7.319, 0.174, 16.006], [6.684, 6.3, 16.568]]}, "structure_after_r2SCAN": {"cell_angstrom": [10.5, 10.5, 29.0], "elements": "O O Si O O Si O Si Si O O O Si O O O O O O O O O O Si O O O O O Si Si O Si Si O O O O Si O O O O Si Si O Si Si Si O O Si Si O Si O O O Si O O O Si O Si O O Si O O O Si O O Hf O O O Hf O Hf O O O O O O Hf O O Hf O O O O O Hf O Hf O Hf O Hf O Hf Hf O Hf Hf Hf O Hf O O Hf O O Hf O Hf O Hf O O O O O O O O Hf Hf O Hf O O O O Hf O Hf O O O Ga O Pr O Pr Ga Ga Ga O O Ga O O O O O O O O Ga", "tags": "10111001000001111011110001100110010111100010001010000010110100100001101012122121121112211211112112221122221222212121212211221221111211122221121211111111111111111111", "positions_angstrom": [[7.046, 8.081, 11.59], [4.267, 9.809, 8.839], [2.96, 8.827, 12.047], [10.126, 5.189, 13.741], [8.746, 2.787, 14.037], [1.011, 0.326, 6.792], [6.202, 9.382, 6.918], [7.627, 2.265, 13.026], [4.406, 6.244, 7.26], [1.91, 1.123, 5.69], [3.037, 5.492, 7.651], [6.726, 3.792, 5.231], [10.164, 8.204, 6.679], [1.018, 6.236, 10.071], [10.055, 1.432, 11.307], [2.493, 7.353, 12.368], [10.163, 3.96, 10.533], [7.624, 4.59, 7.649], [2.404, 9.363, 10.609], [8.017, 0.643, 12.816], [3.669, 1.347, 14.234], [3.128, 1.315, 10.102], [8.337, 10.475, 7.909], [10.288, 6.881, 9.22], [7.386, 8.302, 8.957], [2.042, 3.902, 9.412], [8.766, 9.775, 10.62], [5.408, 3.419, 7.512], [9.9, 5.67, 8.214], [9.318, 0.111, 11.864], [5.889, 8.163, 12.698], [10.489, 1.35, 7.497], [3.357, 1.663, 6.217], [1.118, 4.678, 10.527], [8.288, 2.269, 6.577], [2.021, 4.416, 11.815], [4.278, 4.272, 13.387], [6.362, 5.07, 14.872], [8.076, 8.324, 10.398], [9.252, 4.658, 5.727], [2.946, 2.609, 7.498], [0.332, 9.541, 6.066], [4.617, 9.001, 12.171], [2.288, 4.052, 7.826], [7.985, 3.82, 6.259], [8.599, 2.178, 9.213], [9.207, 2.676, 10.628], [4.647, 9.438, 7.298], [2.859, 10.395, 9.41], [0.233, 6.815, 6.044], [1.908, 10.267, 8.016], [6.268, 4.406, 8.502], [8.918, 1.454, 7.815], [4.84, 5.424, 5.894], [3.086, -0.079, 14.59], [10.433, 8.205, 8.293], [9.958, 9.657, 12.985], [5.96, 3.825, 9.96], [7.622, 9.087, 7.572], [9.192, 7.168, 10.376], [4.16, 0.255, 6.445], [5.475, 5.844, 8.469], [9.804, 3.892, 14.579], [4.175, 7.852, 7.051], [10.364, 5.351, 6.682], [8.543, 8.26, 6.519], [1.026, 4.237, 6.825], [5.022, 5.557, 14.096], [5.42, 6.652, 12.995], [4.233, 2.712, 5.301], [7.937, 2.942, 11.593], [5.255, 3.833, 5.916], [8.207, 7.292, 19.796], [6.649, 0.389, 23.487], [6.862, 2.203, 19.396], [6.652, 3.888, 23.497], [1.398, 0.387, 23.488], [8.143, 2.182, 17.734], [2.693, 9.129, 23.119], [2.659, 3.637, 19.211], [6.809, 5.696, 19.452], [9.419, 2.137, 21.728], [5.44, 0.305, 20.003], [0.754, 3.087, 14.782], [0.373, 2.275, 17.594], [9.091, 7.389, 23.54], [6.697, 5.635, 21.535], [4.274, 3.943, 17.984], [5.482, 3.959, 19.907], [6.694, 9.139, 21.53], [1.55, 5.472, 19.315], [0.277, 0.427, 19.913], [1.806, 0.114, 15.68], [5.579, 7.367, 19.863], [6.698, 2.145, 21.533], [8.0, 3.99, 19.458], [9.38, 3.884, 17.934], [1.446, 5.633, 21.535], [2.696, 2.133, 23.121], [6.65, 7.39, 23.489], [6.687, 9.072, 19.404], [7.86, 0.353, 19.382], [7.945, 9.135, 23.114], [4.166, 9.131, 21.728], [0.032, 0.387, 22.014], [7.946, 2.135, 23.118], [5.458, 9.671, 17.779], [7.946, 5.636, 23.12], [2.695, 5.63, 23.123], [0.031, 7.386, 22.014], [3.839, 7.383, 23.546], [8.567, 9.612, 14.441], [3.844, 3.881, 23.547], [0.095, 9.249, 17.806], [5.28, 7.383, 22.018], [2.891, 8.515, 18.301], [4.168, 5.633, 21.735], [8.68, 0.239, 17.464], [1.398, 7.382, 23.49], [0.035, 3.886, 22.018], [5.247, 2.087, 18.146], [1.478, 9.291, 19.358], [9.09, 0.383, 23.539], [9.417, 9.137, 21.722], [5.728, 5.253, 17.756], [3.838, 0.378, 23.541], [1.448, 2.143, 21.534], [1.826, 7.665, 15.757], [0.207, 3.846, 19.813], [9.792, 0.414, 15.701], [3.547, 7.407, 16.723], [5.285, 3.885, 22.022], [0.119, 5.641, 17.978], [1.339, 2.099, 19.405], [3.038, 5.807, 17.964], [4.171, 2.135, 21.734], [1.444, 9.134, 21.532], [9.094, 3.884, 23.541], [5.28, 0.383, 22.016], [0.535, 7.422, 19.766], [9.413, 7.406, 18.245], [1.401, 3.886, 23.496], [5.699, 7.525, 16.413], [9.418, 5.636, 21.731], [4.683, 2.805, 14.549], [6.652, 8.811, 14.032], [1.836, 5.766, 13.747], [2.427, 9.786, 13.275], [4.022, 3.166, 10.981], [5.882, 9.301, 15.928], [0.692, 1.636, 15.812], [4.404, 0.464, 18.472], [3.87, 6.128, 15.101], [6.119, 2.333, 13.5], [0.656, 9.034, 15.955], [9.21, 4.191, 16.05], [2.655, 0.613, 18.908], [4.082, 9.408, 15.417], [9.502, 8.279, 15.534], [7.994, 8.84, 17.839], [4.074, 3.388, 16.149], [8.094, 5.961, 17.601], [7.329, -0.03, 15.921], [6.715, 5.99, 16.364]]}, "notes_on_the_results": {"known_limit": "Where our DFT code holds a lanthanide's 4f shell in the core, it uses pslibrary's PAW files with an added f projector. That projector was set by agreement with VASP, so a repeat in VASP isn't wholly independent. "}, "run_times": ["melt and quench of 2 cells with the learned potential PET-MAD, 64 runs (164 atoms): 2,189 to 5,315 s each on 4 vCPUs (AMD EPYC, Intel Xeon).", "r²SCAN relaxation in our DFT code, 127 runs (164 atoms): 112 to 1,288 s each on 16 vCPUs (AMD EPYC, Intel Xeon).", "HSE06 single point in our DFT code, 4 runs (164 atoms): 423 to 804 s each on 16 vCPUs (AMD EPYC, Intel Xeon).", "r²SCAN relaxation in our DFT code (164 atoms): 599 s on 16 vCPUs (AMD EPYC)."]}